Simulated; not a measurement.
{"formula": "CrNi4", "space_group": "I4/m", "property": "phonon-limited electrical resistivity", "method": {"name": "An attempt at harmonic phonons and their coupling to each spin's electrons by linear response in PBEsol, without spin–orbit coupling", "program": "dft", "known_error": "It leaves out magnons and disorder of the spins, and in our tests it gave 0.24 to 0.79 times the measured resistivities of seven magnets that are ordered at 300 K, and Fe's current a polarisation of 21%, against 77% measured in a film (arXiv:2412.20531)."}, "notes": ["It's in PBEsol since we don't run r²SCAN's linear response on magnets.", "The remaining notes are on the crystal's structure and ground state.", "r²SCAN puts the magnetic metals Cr, Fe and Co too low in energy beside many of their compounds, so one that has been made can seem unstable, most of all where that element is among its competing phases.", "r²SCAN can give a metal moments that are too large, or that the real one lacks, and can choose the wrong order."], "values": {"resistivity_300K_microohm_cm": null}, "structure": {"cell": {"a": 5.565, "c": 3.491}, "sites": [["Cr", "2a", 0, 0, 0], ["Ni", "8h", 0.1982, 0.4007, 0]], "relaxed_in": "r²SCAN", "starting_structure": "a calculated one, made by putting other elements into a structure from the Materials Project or the Crystallography Open Database and relaxing it with the learned potential PET-OMat"}, "ground_state": {"method": "r²SCAN", "program": "dft", "energy_above_hull_meV_per_atom": 45, "magnetic_order": "antiferromagnetic"}, "notes_on_the_results": {"notes": ["No value is given. PBEsol loses its moments, so the response would be of another state than the ground state's. Either state may be the real one."]}, "run_times": {"this_property": ["PBEsol single point, 3 runs (10 atoms): from 5 s (80 k-points, spin-polarised) to 18 s (882 k-points, spin-polarised) on 4 vCPUs, summing to 37 s.", "PBEsol relaxation (10 atoms, 350 k-points, spin-polarised, 7 steps): 33 s on 4 vCPUs (Intel Xeon Platinum 8488C).", "Together these used 4.7 vCPU-minutes."]}}